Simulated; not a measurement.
{"formula": "ScNb4S8", "space_group": "P6_3/mmc", "property": "band gap", "method": {"name": "HSE06, without phonons or spin–orbit coupling", "program": "dft", "known_error": "In our tests HSE06 closed several narrow gaps, of up to 0.3 eV, and an optical one of 0.75 eV. A zero can also be false where the real crystal has a lower symmetry."}, "notes": ["The calculation keeps the crystal's symmetry, so it could miss a gap that needs orbitals or charges to order, or atoms to pair."], "structure": {"cell": {"a": 6.713, "c": 12.902}, "sites": [["Sc", "2a", 0, 0, 0], ["Nb", "2b", 0, 0, 0.25], ["Nb", "6h", 0.4943, 0.9886, 0.25], ["S", "4f", "1/3", "2/3", 0.1276], ["S", "12k", 0.1677, 0.3354, 0.6293]], "relaxed_in": "r²SCAN", "starting_structure": "a guess, made by putting other elements into another crystal's structure, and relaxing or resizing it with learned potentials"}, "values": {"band_gap_eV": 0.0}, "ground_state": {"method": "r²SCAN", "program": "dft", "energy_above_hull_meV_per_atom": 0, "band_gap_eV": 0.0, "magnetic_order": "none"}, "notes_on_the_results": {"notes": ["The remaining notes are on the crystal's structure and ground state.", "The ground state's Fermi level lies about 0.9 eV below a gap of about 0.3 eV, with 2 holes between them for every 26 atoms."]}, "run_times": {"this_property": ["HSE06 single point with band energies (26 atoms, 48 k-points, bands at 4 k-points): 66 s on 16 vCPUs (AMD EPYC).", "HSE06 single point (26 atoms, 48 k-points): 35 s on 16 vCPUs (AMD EPYC).", "Together these used 27 vCPU-minutes."]}}